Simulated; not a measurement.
{"formula": "Sr2IrGe", "space_group": "Amm2", "property": "electric field gradients and quadrupole couplings", "method": {"name": "r²SCAN", "program": "dft", "known_error": "These runs use's own PAW data, which differ from the ground state's."}, "notes": ["The gradients are for atoms at rest. Vzz is the tensor's principal value of largest size. A coupling is the size of eQVzz/h, for the isotope's tabulated quadrupole moment Q (Stone, IAEA, INDC(NDS)-0833, 2021). A site's number counts its element's sites in the structure's order.", "Spin–orbit coupling is left out, which can move the gradients at and beside Ir. In our tests it moved some heavy elements' by next to nothing, and Bi's in Bi₂Se₃ by over half."], "caution": "Some of these results are doubtful; see the notes after them.", "structure": {"cell": {"a": 4.335, "b": 4.786, "c": 10.839}, "sites": [["Sr", "2a", 0, 0, 0], ["Sr", "2b", 0.5, 0, 0.2889], ["Ir", "2a", 0, 0, 0.694], ["Ge", "2b", 0.5, 0, 0.5963]], "relaxed_in": "r²SCAN", "starting_structure": "a calculated one from the Open Quantum Materials Database"}, "values": {"sites": {"Sr1": {"Vzz_1e21_V_per_m2": 5.01, "asymmetry": 0.01, "isotope": "87Sr", "quadrupole_coupling_size_MHz": 36.9, "highest_NQR_line_MHz": 6.16}, "Sr2": {"Vzz_1e21_V_per_m2": -5.64, "asymmetry": 0.17, "isotope": "87Sr", "quadrupole_coupling_size_MHz": 41.6, "highest_NQR_line_MHz": 6.92}, "Ir": {"Vzz_1e21_V_per_m2": -16.7, "asymmetry": 0.31, "Vzz_axis": "along a", "isotope": "191Ir", "quadrupole_coupling_size_MHz": 330, "highest_NQR_line_MHz": 168}, "Ge": {"Vzz_1e21_V_per_m2": 6.25, "asymmetry": 0.64, "isotope": "73Ge", "quadrupole_coupling_size_MHz": 29.6, "highest_NQR_line_MHz": 4.77}}}, "ground_state": {"method": "r²SCAN", "program": "dft", "energy_above_hull_meV_per_atom": 51, "magnetic_order": "none"}, "notes_on_the_results": {"notes": ["By Löwdin's projections in the DFT code, Ir's d orbitals hold 8.23 electrons, and dxy + dx²−y² − (dxz + dyz)/2 − dz² is +0.29, with z along the axis of Vzz. These counts move charge from anions to cations, so they compare only between sites with like neighbours, and to about 0.03 electron. A positive imbalance makes Vzz more positive, but uneven p orbitals, which aren't counted, often outweigh it.", "The gradient at Ir is less sure than the known error says.", "At Sr1, Sr2 and Ge, a coarser mesh of k-points may change the gradient by up to a quarter, or by 0.04 × 10²¹ V/m² where it is small.", "The remaining notes are on the crystal's structure and ground state.", "Another structure of this formula, one from Alexandria in space group R3m, lies 6 meV per atom below the crystal."]}, "run_times": {"this_property": ["r²SCAN single point with electric field gradients (4 atoms, 9,216 k-points): 5.1 min on 4 vCPUs (Intel Xeon).", "r²SCAN single point with electric field gradients on a coarser k-mesh as a check (4 atoms, 3,600 k-points): 86 s on 4 vCPUs (Intel Xeon).", "r²SCAN single point (4 atoms, 1,872 k-points): 55 s on 4 vCPUs (AMD EPYC).", "Together these used 30 vCPU-minutes."]}}